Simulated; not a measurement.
{"formula": "MgCd2O3", "space_group": "Cmc2_1", "property": "piezoelectric response", "method": {"name": "r²SCAN, from the Berry phases and stresses of strained cells, the Born charges and the vibrations at Γ, at 0 K", "program": "dft", "known_error": "In our tests of r²SCAN on three crystals like wurtzite, d₃₃ was 2 to 20% from the measured one, and a soft crystal's coefficients, or those whose electrons' and atoms' parts largely cancel, can be much further off."}, "notes": ["The coefficients are the independent ones of one domain, in Voigt's notation, with x along a and y in the plane of a and b. e is for a held strain, and d for a free crystal.", "The remaining notes are on the crystal's structure and ground state.", "The gap of an oxide of Zn, Cd, In or tetravalent Sn in r²SCAN is often half the real one."], "values": {"largest_longitudinal_e_C_per_m2": 1.69, "largest_longitudinal_d_pC_per_N": 43.4, "largest_shear_d_pC_per_N": 50.5, "size_of_hydrostatic_d_pC_per_N": 7.5, "largest_longitudinal_g_mV_m_per_N": 236, "largest_thickness_coupling_k2_percent": 21.7, "largest_shear_thickness_coupling_k2_percent": 36.9, "largest_clamped_film_e31f_C_per_m2": 2.01, "largest_harvesting_figure_GPa": 36.1, "e_C_per_m2": {"e15": -0.43, "e24": -0.43, "e31": -0.64, "e32": -0.64, "e33": 1.69}, "d_pC_per_N": {"d15": -14.7, "d24": -14.2, "d31": -17.4, "d32": -18.4, "d33": 43.4}, "elastic_constants_GPa": {"C11": 158, "C12": 107, "C13": 94.3, "C22": 157, "C23": 95.1, "C33": 117, "C44": 30.1, "C55": 29.2, "C66": 24.2}}, "structure": {"cell": {"a": 10.557, "b": 6.084, "c": 5.445}, "sites": [["Mg", "4a", 0, 0.1609, 0], ["Cd", "8b", 0.1628, 0.3277, 0.4904], ["O", "4a", 0, 0.1365, 0.3602], ["O", "8b", 0.1534, 0.3209, 0.9004]], "relaxed_in": "r²SCAN", "starting_structure": "a calculated one from the Alexandria database"}, "ground_state": {"method": "r²SCAN", "program": "dft", "energy_above_hull_meV_per_atom": 85, "magnetic_order": "none"}, "notes_on_the_results": {"notes": ["The longitudinal e is largest in size along c, at +1.69 C/m². Of that, −0.45 comes from the electrons with the atoms held, and +2.14 from the atoms' shifts, to which the vibration at 335 cm⁻¹ (84% O and 11% Mg, by kinetic energy) gives +1.13.", "A plate's most nearly longitudinal thickness vibration has a coupling k² of up to 21.7%, with the plate's normal along c. Along it, the static permittivity with the cell held is 9.9, and the stiffness against stretching is 117 GPa. A shear thickness vibration's k² is up to 36.9%, with the normal along (x, y, z) = (0.00, 0.58, 0.82). Its motion is along (x, y, z) = (0.00, 0.78, −0.62), with an e of 1.01 C/m² in size and a stiffness at zero field of 21.0 GPa. The static permittivity along that normal is 9.3.", "In a film that its substrate holds in the plane, the transverse coefficient e₃₁,f, which is the charge on its faces for a stretch in the plane, is up to 2.01 C/m² in size, with the film's normal along c. With that normal, e₃₁,f is −2.01 C/m² for a stretch along (x, y, z) = (0.00, 1.00, 0.00), against −2.00 for one across that. Of the −2.01, +0.61 comes from the electrons with the atoms held, and −2.62 from the atoms' shifts, to which the vibration at 335 cm⁻¹ (84% O and 11% Mg, by kinetic energy) gives −1.54. The harvesting figure e₃₁,f²/ε is up to 36.1 GPa, with the normal along c, where the film's relative permittivity is 12.7.", "In size, the largest longitudinal d is 43.4 pC/N, along c. The largest voltage coefficient g of a plate with electrodes on its faces, which is d over the free crystal's permittivity, both along its normal, is 236 mV m/N, along c. The largest shear coefficient of any cut is 50.5 pC/N in size, with the field along (x, y, z) = (0.00, 0.55, 0.84), and the shear in a plane that contains the field. The hydrostatic coefficient, which is the polarisation that an equal pressure on all sides gives, is 7.5 pC/N in size. For a field along the polar axis, in whichever sense gives the larger result, the least of the three principal strain coefficients is −18.4 pC/N."]}, "run_times": {"this_property": ["r²SCAN DFPT Γ-point phonons, permittivity and Born charges with their ground state (12 atoms, 120 k-points, further k-points of its own for the field's response): 1.7 min on 16 vCPUs (AMD EPYC).", "r²SCAN single point with Berry-phase polarisation, 7 runs (12 atoms, 6×6×6 k-mesh): 47 to 78 s each on 4 vCPUs (AMD EPYC), summing to 7.7 min.", "Together these used 59 vCPU-minutes."]}}